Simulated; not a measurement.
{"formula": "Ba2IrPd3Sn4", "space_group": "P-4m2", "property": "Bader charges", "method": {"name": "r²SCAN, with Bader's analysis of the density", "program": "our DFT code", "known_error": "In our tests on over 100 crystals, our DFT code's and VASP's mean charges of an element differed by 0.01 e in the median, and by about 0.3 e at most, in perchlorates, where our DFT code's match a calculation with all the electrons."}, "notes": ["Sites are numbered by element in the order of the structure's list, and are given only where an element's atoms differ by 0.05 e or more.", "A Bader charge is not an oxidation state: in a salt it's usually smaller, and in an alloy it also counts how the atoms share the space.", "Our own script averages the atoms' charges, and gives any maximum of the density on a bond between two like atoms of a non-metal or metalloid to those atoms.", "Electrons between the atoms, as in an electride, count as an atom's unless the density has a maximum there.", "The values leave out spin–orbit coupling."], "values": {"mean_charges_e": {"Ba": 1.29, "Ir": -1.09, "Pd": -0.81, "Sn": 0.24}, "charges_of_unlike_sites_e": {"Pd1": -0.61, "Pd2": -0.91, "Sn1": 0.16, "Sn2": 0.16, "Sn3": 0.31}, "mean_basin_volumes_Å3": {"Ba": 25.8, "Ir": 26.2, "Pd": 23.6, "Sn": 23.3}}, "structure": {"cell": {"a": 4.677, "c": 11.06}, "sites": [["Ba", "2g", 0, 0.5, 0.2463], ["Ir", "1a", 0, 0, 0], ["Pd", "1b", 0.5, 0.5, 0], ["Pd", "2g", 0, 0.5, 0.6306], ["Sn", "1c", 0.5, 0.5, 0.5], ["Sn", "1d", 0, 0, 0.5], ["Sn", "2g", 0, 0.5, 0.8823]], "relaxed_in": "r²SCAN", "starting_structure": "a calculated one from the Alexandria database"}, "ground_state": {"method": "r²SCAN", "program": "our DFT code", "energy_above_hull_meV_per_atom": 19, "magnetic_order": "none"}, "run_times": {"this_property": ["Our DFT code, r²SCAN single point with Bader charges (10 atoms, 384 k-points): 64 s on 4 vCPUs (AMD EPYC)."]}}